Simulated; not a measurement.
{"material": "amorphous Al₇₅Hf₂₅ oxide", "nominal_atomic_percent": {"Al": 28.57, "Hf": 9.52, "O": 61.9}, "how_its_cells_were_made": "The learned potential PET-MAD-S 1.6 cooled 6 melts of about 98 atoms (starting temperature 3600 to 4300 K) at 80 to 95 K/ps, with its pressure corrected to DFT's, to 45% of their starting temperature, and then to 300 K in a few ps. VASP, in r²SCAN+rVV10 without spin, then relaxed each glass's atoms and volume at 0 K. Springs kept the hot anions from pairing. So fast a quench leaves more disorder than a real glass has, and the composition may really crystallise or unmix.", "cell": "Number 2 of 6. One cell's values scatter about the glass's.", "atoms_in_the_cell": {"Al": 28, "Hf": 10, "O": 62}, "structure": {"method": "A learned potential's quench, last relaxed in r²SCAN+rVV10 by our DFT code.", "cubic_cell_side_angstrom": 10.439, "positions_angstrom": {"Al": [[5.91, 1.52, 8.45], [5.23, 6.92, 3.95], [8.27, 7.19, 3.34], [6.74, 4.42, 2.57], [9.07, 9.82, 2.24], [1.09, 3.8, 4.12], [0.19, 7.69, 0.04], [3.4, 7.52, 1.31], [2.74, 0.68, 8.18], [8.43, 5.57, 0.7], [3.85, 4.5, 2.69], [6.96, 8.25, 5.97], [3.85, 2.7, 6.26], [6.12, 8.78, 1.74], [5.58, 4.38, 7.23], [1.44, 1.99, 2.49], [10.25, 6.42, 5.51], [3.93, 8.5, 6.58], [3.13, 2.71, 0.12], [4.91, 10.39, 0.03], [8.18, 1.73, 3.66], [0.3, 0.23, 10.2], [9.68, 9.72, 5.09], [2.29, 0.74, 5.05], [8.8, 6.86, 8.12], [6.46, 0.23, 5.54], [1.13, 8.32, 3.69], [2.61, 10.16, 1.57]], "Hf": [[4.78, 1.43, 2.93], [3.24, 6.27, 8.93], [6.03, 7.26, 9.25], [8.77, 1.48, 7.39], [1.08, 3.49, 8.28], [2.67, 5.69, 5.71], [7.96, 2.15, 0.08], [8.68, 4.17, 5.59], [0.89, 8.9, 7.3], [1.3, 4.94, 0.99]], "O": [[5.31, 5.29, 3.38], [4.85, 7.83, 2.5], [4.49, 6.72, 0.07], [9.93, 8.09, 6.06], [3.56, 9.2, 0.46], [4.26, 4.41, 6.02], [7.9, 9.61, 5.4], [10.16, 7.84, 8.76], [3.83, 1.26, 0.82], [6.27, 1.18, 10.18], [1.14, 0.81, 1.21], [5.43, 9.24, 5.87], [9.5, 1.2, 9.46], [10.1, 0.06, 6.77], [0.58, 4.67, 5.48], [9.04, 5.91, 4.36], [2.89, 5.86, 1.99], [9.8, 8.38, 3.42], [4.96, 2.75, 7.64], [1.35, 6.86, 4.6], [2.75, 4.35, 4.1], [4.06, 7.15, 5.27], [1.83, 6.96, 10.33], [7.72, 8.66, 2.33], [7.53, 6.06, 2.14], [6.48, 1.15, 4.06], [1.24, 2.06, 4.28], [2.3, 7.39, 7.16], [5.23, 3.26, 2.23], [10.05, 6.29, 1.0], [8.32, 1.07, 1.75], [5.48, 10.37, 1.95], [6.82, 0.71, 7.17], [5.15, 5.47, 8.48], [2.32, 1.98, 6.83], [7.94, 6.34, 9.63], [10.04, 9.27, 0.69], [9.43, 5.74, 6.98], [2.63, 3.22, 1.76], [7.88, 3.52, 3.6], [0.21, 4.1, 9.95], [2.87, 4.41, 10.02], [7.31, 7.66, 7.56], [0.41, 3.68, 2.49], [7.68, 3.96, 0.89], [1.4, 10.03, 8.95], [4.05, 1.5, 4.99], [7.02, 4.58, 6.37], [2.24, 4.96, 7.59], [6.15, 8.89, 10.4], [9.88, 3.13, 7.29], [2.06, 8.54, 2.25], [2.09, 2.02, 9.31], [2.79, 9.94, 6.7], [2.83, 0.63, 3.09], [9.44, 0.41, 3.7], [1.19, 9.7, 4.82], [4.4, 0.46, 8.75], [7.47, 2.63, 8.59], [4.5, 7.91, 8.14], [8.52, 2.09, 5.47], [6.84, 7.29, 4.52]]}}, "density": {"method": "The volume that VASP's r²SCAN+rVV10 gave after the learned potential's quench.", "known_error": "It was 4% from the measured density (root mean square) in 45 oxide glasses and dense films.", "g_per_cm3": 5.16}, "thermal_conductivity": {"method": "Calculated by the harmonic theory of Allen and Feldman, in r²SCAN+rVV10 without spin, by our plane-wave PAW DFT code. That relaxed the cell's atoms again at its volume, to 0.003 eV/Å, and found its force constants by perturbation theory, at 500 eV and Γ. They were interpolated to 4×4×4 wavevectors, with the long-ranged forces of the Born charges. A mode's diffusivity sums its couplings to the others by the heat flux, and we gave that sum's delta function a Gaussian's standard deviation of 1.4 meV, which is four spacings of the lower half of the modes. The modes have Bose–Einstein statistics, and the structure is frozen at every temperature. Anharmonicity, the long free paths of sound waves, any electrons' heat and a film's interfaces are left out.", "known_error": "It usually reads low, and it failed its check on films. For about 55 bulk oxide glasses at room temperature, it gave a median 0.8 of the measured value, and 0.65 to 1.1 for eight in ten. About a quarter of those were measured as diffusivities, which we multiplied by our own heat capacities. For 19 oxide and nitride films the median was 0.8 too, but that range was 0.5 to 1.6, and it predicted the changes between one laboratory's films no better than assuming none. In–Zn and In–Ga–Zn oxides read 0.45 to 0.75, and no oxide of Hf or Zr could be checked. Other temperatures are nearly unchecked, and the cold values can be much lower still, as Si₃N₄'s was at 100 K.", "at_300_k_w_per_m_k": 1.05, "along_x_y_and_z_at_300_k_w_per_m_k": [1.01, 1.09, 1.05], "by_temperature_w_per_m_k": {"100 K": 0.397, "150 K": 0.626, "200 K": 0.809, "250 K": 0.947, "300 K": 1.05, "400 K": 1.18, "500 K": 1.26, "600 K": 1.31}}, "dielectric_response": {"method": "Perturbation theory in r²SCAN+rVV10 by our DFT code, on a shifted 2×2×2 mesh, with the ions' part from the harmonic modes at Γ. One soft mode can dominate that part in a cell.", "known_error": "These weren't themselves checked against measurements. In 356 oxide cells both constants were a median 2% above those of a method in VASP, whose static constant erred by about 25% against measured oxides. That one was 1.6 to 1.8 times too high for five of nine films with much La or Zr, and only 0.4 to 0.6 of the four highest measured constants, those of Nb₂O₅, SrTa₂O₆, LaLuO₃ and a bismuth borate.", "electronic_dielectric_constant": 3.24, "static_dielectric_constant": 10.8, "mean_born_charges_e": {"Al": 2.87, "Hf": 4.53, "O": -2.02}}, "run_times": ["r²SCAN+rVV10 relaxation, perturbation theory with a field and Allen–Feldman sums in our DFT code (100 atoms): 454 s on 16 vCPUs (AMD EPYC)."]}